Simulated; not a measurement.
{"formula": "CaZr2Zn3", "space_group": "P4/mmm", "property": "relaxed structure and formation energy", "method": {"name": "r²SCAN", "program": "dft", "known_error": "On alloys and other crystals with few anions or none in our tests, it missed measured formation enthalpies by 0.05 eV per atom and volumes by 1.5% on average. Its competing phases and elements may have used any of our builds. Put on one zero, their energies agreed within 0.13 meV per atom in nine of ten, but about one magnetic run in fifty ended in another state."}, "notes": ["A learned potential took the relaxation's first steps, and DFT finished it. No distortion of lower symmetry was looked for, except any that an order of spins or orbitals brings, so the crystal may be unstable against one.", "The hull is built from a list of measured and predicted phases of these elements, in the same method. Most of those were relaxed by a learned potential and then loosely by DFT, which in a few left the potential's cell as it was.", "In our tests the cohesive energies of 22 transition metals missed by 0.4 eV per atom on average, and a compound carries its elements' errors in proportion.", "The states at the Fermi level are averaged over about 0.1 eV.", "A label such as Zn1 counts that element's sites, in the structure's order.", "Our list of phases has no other structure of this formula, so none was compared."], "values": {"formation_energy_eV_per_atom": -0.263, "energy_above_hull_meV_per_atom": 36, "cohesive_energy_eV_per_atom": 3.24, "band_gap_eV": 0.0, "states_at_fermi_level_per_eV_per_atom": 0.34, "unenhanced_sommerfeld_coefficient_mJ_per_K2_per_mol_of_atoms": 0.81, "density_g_per_cm3": 5.8, "volume_Å3_per_atom": 19.97, "magnetic_order": "none", "dimensions_of_bonding": 3, "is_polar": false, "nearest_neighbours_Å": {"Zr–Zn": 2.83, "Ca–Zn": 3.15}, "neighbours": {"Ca": "8 Zn at 3.15 Å, 4 Ca at 3.42 Å and 2 Zr at 3.50 Å", "Zr": "8 Zn (4 at 2.83 and 4 at 2.92 Å), 5 Zr (1 at 3.27 and 4 at 3.42 Å) and 1 Ca at 3.50 Å", "Zn1": "8 Zr at 2.92 Å and 2 Zn at 3.11 Å", "Zn2": "4 Zr at 2.83 Å, 1 Zn at 3.11 Å and 4 Ca at 3.15 Å"}, "lowest_mixture_of_other_formulas": [{"formula": "ZrZn", "space_group": "Pm-3m", "share_of_atoms": 0.667, "formation_energy_eV_per_atom": -0.322, "structure_is_from": "the Materials Project"}, {"formula": "CaZn", "space_group": "Pnma", "share_of_atoms": 0.333, "formation_energy_eV_per_atom": -0.252, "structure_is_by_analogy": true}], "energy_above_that_mixture_meV_per_atom": 36}, "structure": {"cell": {"a": 3.417, "c": 10.263}, "sites": [["Ca", "1a", 0, 0, 0], ["Zr", "2g", 0, 0, 0.3407], ["Zn", "1d", 0.5, 0.5, 0.5], ["Zn", "2h", 0.5, 0.5, 0.1972]], "relaxed_in": "r²SCAN", "before_relaxation": {"source": "a calculated one from the Alexandria database", "space_group": "P4/mmm", "cell": {"a": 3.444, "c": 10.288}, "sites": [["Ca", "1a", 0, 0, 0], ["Zr", "2g", 0, 0, 0.3415], ["Zn", "1d", 0.5, 0.5, 0.5], ["Zn", "2h", 0.5, 0.5, 0.1961]]}}, "notes_on_the_results": {"notes": ["The formation energy is relative to fcc Ca, ω-Zr (lower in r²SCAN than its usual form) and hcp Zn.", "No lower state came from starting with parallel or opposed spins."]}, "run_times": {"relaxation_and_ground_state": ["The learned potential PET-MAD, first guess at the structure, which DFT may not use (6 atoms): 13 s on 4 vCPUs (AMD EPYC).", "r²SCAN single point, 11 runs: from 8 s (6 atoms, 256 k-points, spin-polarised, light settings) to 20 s (12 atoms, 128 k-points, spin-polarised, light settings) on 4 vCPUs, summing to 2.1 min.", "r²SCAN relaxation (6 atoms, 324 k-points, 4 steps): 11 s on 4 vCPUs (AMD EPYC).", "r²SCAN relaxation (6 atoms, 726 k-points, 4 steps): 8 s on 16 vCPUs (AMD EPYC).", "r²SCAN single point with band energies (6 atoms, 384 k-points, bands at 196 k-points): 9 s on 4 vCPUs (AMD EPYC).", "Together these used 13 vCPU-minutes."]}}